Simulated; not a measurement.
{"formula": "Mn2(SO4)3", "space_group": "C2/c", "property": "electric field gradients and quadrupole couplings", "method": {"name": "r²SCAN+U (U = 1.7 eV on Mn)", "program": "dft", "known_error": "In our tests on 74 crystals, none a known magnet or with a U, 83 quadrupole couplings lay typically 10% from the measured ones, but small ones can be far off, and in four salts with nearly degenerate d orbitals Fe's Mössbauer splittings were mostly 1.6 to 3 times too large."}, "notes": ["The gradients are for atoms at rest. Vzz is the tensor's principal value of largest size. A coupling is the size of eQVzz/h, for the isotope's tabulated quadrupole moment Q (Stone, IAEA, INDC(NDS)-0833, 2021). A site's number counts its element's sites in the structure's order.", "The gradients are those of the magnetic state, whose order, uneven filling of the orbitals or slight distortion can give a site a gradient or an asymmetry that the structure's symmetry forbids. Where it makes a site's atoms differ, the largest is given. An NQR line leaves out the hyperfine field of that order, which would split it.", "The remaining notes are on the crystal's structure and ground state.", "In our tests on oxides, the gap in r²SCAN with a U missed measured ones by 0.5 eV on average, and was about as often too wide as too narrow.", "r²SCAN+U can choose the wrong magnetic order, or give one to a crystal that really has none."], "caution": "Some of these results are doubtful; see the notes after them.", "structure": {"cell": {"a": 13.095, "b": 8.308, "c": 9.038, "beta": 120.29}, "sites": [["Mn", "8f", 0.1183, 0.2501, 0.0386], ["S", "4e", 0, 0.0288, 0.25], ["S", "8f", 0.1455, 0.3933, 0.6616], ["O", "8f", 0.02, 0.367, 0.6191], ["O", "8f", 0.0573, 0.1248, 0.1782], ["O", "8f", 0.0936, 0.0747, 0.8853], ["O", "8f", 0.1712, 0.3277, 0.5393], ["O", "8f", 0.1689, 0.4292, 0.1915], ["O", "8f", 0.2175, 0.3244, 0.8399]], "relaxed_in": "r²SCAN+U (U = 1.7 eV on Mn)", "starting_structure": "a calculated one from the Alexandria database"}, "values": {"sites": {"Mn": {"Vzz_1e21_V_per_m2": 1.41, "asymmetry": 0.87, "Vzz_axis": "at 31° to its shortest bond (to O)", "isotope": "55Mn", "quadrupole_coupling_size_MHz": 11.3, "highest_NQR_line_MHz": 3.04}, "S1": {"Vzz_1e21_V_per_m2": 2.14, "asymmetry": 0.76, "isotope": "33S", "quadrupole_coupling_size_MHz": 3.59, "highest_NQR_line_MHz": 1.96}, "S2": {"Vzz_1e21_V_per_m2": -4.35, "asymmetry": 0.17, "isotope": "33S", "quadrupole_coupling_size_MHz": 7.31, "highest_NQR_line_MHz": 3.67}, "O1": {"Vzz_1e21_V_per_m2": 14.9, "asymmetry": 0.23, "isotope": "17O", "quadrupole_coupling_size_MHz": 9.21, "highest_NQR_line_MHz": 2.74}, "O2": {"Vzz_1e21_V_per_m2": 14.7, "asymmetry": 0.06, "isotope": "17O", "quadrupole_coupling_size_MHz": 9.1, "highest_NQR_line_MHz": 2.73}, "O3": {"Vzz_1e21_V_per_m2": 14.9, "asymmetry": 0.25, "isotope": "17O", "quadrupole_coupling_size_MHz": 9.21, "highest_NQR_line_MHz": 2.73}, "O4": {"Vzz_1e21_V_per_m2": 11.4, "asymmetry": 0.09, "isotope": "17O", "quadrupole_coupling_size_MHz": 7.07, "highest_NQR_line_MHz": 2.12}, "O5": {"Vzz_1e21_V_per_m2": 14.2, "asymmetry": 0.36, "isotope": "17O", "quadrupole_coupling_size_MHz": 8.82, "highest_NQR_line_MHz": 2.58}, "O6": {"Vzz_1e21_V_per_m2": 14.1, "asymmetry": 0.56, "isotope": "17O", "quadrupole_coupling_size_MHz": 8.7, "highest_NQR_line_MHz": 2.48}}}, "ground_state": {"method": "r²SCAN+U", "program": "dft", "energy_above_hull_meV_per_atom": 42, "magnetic_order": "ferromagnetic"}, "notes_on_the_results": {"notes": ["By Löwdin's projections, Mn's d orbitals hold 4.94 electrons, and dxy + dx²−y² − (dxz + dyz)/2 − dz² is +0.18, with z along the axis of Vzz. These counts move charge from anions to cations, so they compare only between sites with like neighbours, and to about 0.03 electron. A positive imbalance makes Vzz more positive, but uneven p orbitals, which aren't counted, often outweigh it.", "Where the asymmetry is near 1, Vzz's sign and axis say little.", "The remaining notes are on the crystal's structure and ground state.", "The crystal lies 42 meV per atom above another structure of this formula, one from the Materials Project in space group P2_1/c.", "The gap depends on the magnetic order: on the k-points of the final runs in r²SCAN+U, an order with opposed spins at +3.0 meV per Mn has a gap about 0.4 eV wider than the given order's.", "The electrons with a U may settle in several states, and this is the lowest that a search found in this cell."]}, "run_times": {"this_property": ["r²SCAN+U single point with electric field gradients (34 atoms, 96 k-points, spin-polarised): 69 s on 16 vCPUs (Intel Xeon).", "r²SCAN+U single point (34 atoms, 96 k-points, spin-polarised): 57 s on 16 vCPUs (AMD EPYC).", "Together these used 34 vCPU-minutes."]}}